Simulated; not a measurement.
{"formula": "K2Al2As2O7", "space_group": "P-3m1", "property": "orbital make-up of the electronic states", "method": {"name": "r²SCAN, with Löwdin's projections of the states", "program": "our DFT code", "known_error": "In our tests on 61 crystals, our DFT code and VASP agreed within 0.05 eV on a centre and 1 point on a share nine times in ten, but another choice of orbitals often changes a share by 10 to 60% of itself, and typically moves a centre by 0.1 eV, or by 0.3 for an early metal's d and 0.7 for a metal's p."}, "notes": ["Our DFT code projects the states on free atoms' orbitals, made orthogonal by Löwdin's method, and our own script averages over energy, so counts and shares are approximate.", "A shell's centre is the mean energy of the middle 80% of its filled states, over all its element's atoms, and its marks are the means around their 10% and 90% points. Its count includes its share of the bonds, so a formally empty shell has one too.", "What a shell has below the lowest energy that is counted, as in the 2s bands of N, O and F, is left out, so its count can be short.", "Energies are from the valence-band top, and states are counted down to −12 eV, or −17 for K 3p and As 4s. A shell may have gaps between its marks, so its centre is a mean and needn't be a level. Weight in a distant band can pull a mark far out, and the centre too.", "The shares of the highest filled and the lowest empty state are means over any states that are degenerate with them. Those within 0.3 eV can differ, since a flatter band nearby can outweigh that state.", "The rest of the states lies in shells that aren't named, such as most elements' outer s, or in no orbital, as between the atoms. Most metals' empty p shells aren't projected on, so their neighbours' counts and shares take in part of that weight.", "The remaining notes are on the crystal's structure and ground state.", "The gap in r²SCAN is typically 20 to 30% too narrow, by our tests."], "caution": "The crystal's structure or ground state is in some doubt; see the notes after the results.", "values": {"filled_shells": {"K 3p": {"electrons_per_atom": 6.0, "centre_eV": -11.76, "lower_mark_eV": -11.9, "upper_mark_eV": -11.6}, "Al 3p": {"electrons_per_atom": 0.7, "centre_eV": -3.35, "lower_mark_eV": -6.1, "upper_mark_eV": -1.2}, "As 4s": {"electrons_per_atom": 1.3, "centre_eV": -6.55, "lower_mark_eV": -9.2, "upper_mark_eV": -0.1}, "As 4p": {"electrons_per_atom": 1.8, "centre_eV": -3.37, "lower_mark_eV": -5.2, "upper_mark_eV": -0.1}, "O 2p": {"electrons_per_atom": 5.1, "centre_eV": -2.5, "lower_mark_eV": -5.6, "upper_mark_eV": -0.5}}, "shares_within_0.3_eV_of_the_valence_band_top_percent": {"O 2p": 55, "As 4p": 22, "As 4s": 17, "Al 3p": 1, "the rest": 5}, "shares_within_0.3_eV_of_the_conduction_band_bottom_percent": {"As 4p": 51, "O 2p": 17, "Al 3p": 2, "As 4s": 1, "the rest": 29}, "shares_of_the_highest_filled_state_percent": {"O 2p": 55, "As 4p": 22, "As 4s": 19, "Al 3p": 1, "the rest": 3}, "shares_of_the_lowest_empty_state_percent": {"As 4p": 57, "O 2p": 15, "the rest": 28}}, "structure": {"cell": {"a": 5.469, "c": 8.164}, "sites": [["K", "2d", "1/3", "2/3", 0.4058], ["Al", "2c", 0, 0, 0.2073], ["As", "2d", "1/3", "2/3", 0.8231], ["O", "1a", 0, 0, 0], ["O", "6i", 0.1732, 0.8268, 0.7092]], "relaxed_in": "r²SCAN", "starting_structure": "a calculated one, made by putting other elements into a structure from the Materials Project or the Crystallography Open Database and relaxing it with the learned potential PET-OMat"}, "ground_state": {"method": "r²SCAN", "program": "our DFT code", "energy_above_hull_meV_per_atom": 0, "magnetic_order": "none"}, "notes_on_the_results": {"notes": ["The highest energy at which K 3p holds most of the states is −11.52 eV, and the next band begins 2.00 eV above that.", "The remaining notes are on the crystal's structure and ground state.", "Learned potentials relaxed some other structures of this formula and put them higher, and DFT didn't calculate them, so one may still be lower."]}, "run_times": {"this_property": ["Our DFT code, r²SCAN single point with density of states (13 atoms, 108 k-points, 1,008-point k-mesh for the density of states): 17 s on 16 vCPUs (Intel Xeon)."]}}